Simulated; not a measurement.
{"formula": "Pd15Sn4Te", "space_group": "P4/mmm", "property": "orbital make-up of the electronic states", "method": {"name": "r²SCAN, with Löwdin's projections of the states", "program": "our DFT code", "known_error": "In our tests on 61 crystals, our DFT code and VASP agreed within 0.05 eV on a centre and 1 point on a share nine times in ten, but another choice of orbitals often changes a share by 10 to 60% of itself, and typically moves a centre by 0.1 eV, or by 0.3 for an early metal's d and 0.7 for a metal's p."}, "notes": ["Our DFT code projects the states on free atoms' orbitals, made orthogonal by Löwdin's method, and our own script averages over energy, so counts and shares are approximate.", "A shell's centre is the mean energy of the middle 80% of its filled states, over all its element's atoms, and its marks are the means around their 10% and 90% points. Its count includes its share of the bonds, so a formally empty shell has one too.", "Energies are from the Fermi level, and states are counted down to −12 eV, or −17 for Sn 5s, Sn 5p, Te 5s and Te 5p. A shell may have gaps between its marks, so its centre is a mean and needn't be a level. Weight in a distant band can pull a mark far out, and the centre too.", "Densities of states are of both spins, and are converged to about 5%, except beside narrow peaks and in dips. Those at the Fermi level are averaged over about 0.1 eV, so beside a steep edge they take in its tail.", "The rest of the states lies in shells that aren't named, such as most elements' outer s, or in no orbital, as between the atoms. Most metals' empty p shells aren't projected on, so their neighbours' counts and shares take in part of that weight.", "These states are calculated without spin–orbit coupling, which would split Sn 5p and Te 5p."], "values": {"filled_shells": {"Pd 4d": {"electrons_per_atom": 9.4, "centre_eV": -2.94, "lower_mark_eV": -4.9, "upper_mark_eV": -1.2}, "Sn 5s": {"electrons_per_atom": 1.4, "centre_eV": -7.83, "lower_mark_eV": -9.7, "upper_mark_eV": -1.2}, "Sn 5p": {"electrons_per_atom": 2.4, "centre_eV": -4.48, "lower_mark_eV": -6.1, "upper_mark_eV": -1.7}, "Te 5s": {"electrons_per_atom": 1.8, "centre_eV": -12.37, "lower_mark_eV": -13.6, "upper_mark_eV": -3.3}, "Te 5p": {"electrons_per_atom": 3.8, "centre_eV": -5.31, "lower_mark_eV": -6.9, "upper_mark_eV": -1.1}}, "states_at_the_fermi_level_per_eV_per_atom": 0.25, "mean_states_per_eV_per_atom_in_ranges_from_the_fermi_level": {"−1.5 to 0 eV": 0.8, "−0.3 to 0 eV": 0.22, "0 to 0.3 eV": 0.39, "0 to 1.5 eV": 0.39}, "shares_at_the_fermi_level_percent": {"Pd 4d": 56, "Te 5p": 16, "Sn 5p": 13, "Sn 5s": 2, "Te 5s": 1, "the rest": 12}, "states_at_the_fermi_level_per_eV_per_atom_of_its_element": {"Pd 4d": 0.19, "Sn 5s": 0.027, "Sn 5p": 0.17, "Te 5s": 0.051, "Te 5p": 0.82}}, "structure": {"cell": {"a": 4.018, "c": 20.038}, "sites": [["Pd", "1a", 0, 0, 0], ["Pd", "2e", 0, 0.5, 0.5], ["Pd", "2g", 0, 0, 0.2009], ["Pd", "2g", 0, 0, 0.4002], ["Pd", "4i", 0, 0.5, 0.1032], ["Pd", "4i", 0, 0.5, 0.3008], ["Sn", "2h", 0.5, 0.5, 0.2029], ["Sn", "2h", 0.5, 0.5, 0.4011], ["Te", "1c", 0.5, 0.5, 0]], "relaxed_in": "r²SCAN", "starting_structure": "a calculated one from the Alexandria database"}, "ground_state": {"method": "r²SCAN", "program": "our DFT code", "energy_above_hull_meV_per_atom": 23, "magnetic_order": "none"}, "notes_on_the_results": {"notes": ["Within 1.5 eV of the Fermi level the density of states, per eV and atom and averaged over about 0.1 eV, is highest (1.83) at the lower end of that range. Within 1.5 eV of the Fermi level it is lowest (0.22) at −0.20 eV."]}, "run_times": {"this_property": ["Our DFT code, r²SCAN single point with density of states (20 atoms, 243 k-points, 1,024-point k-mesh for the density of states): 1.8 min on 16 vCPUs (Intel Xeon)."]}}